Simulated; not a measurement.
{"formula": "CuGaTe2", "space_group": "I-42d", "property": "relaxed structure and ground state", "method": {"name": "PBE0", "program": "dft", "in_general": "The crystal is relaxed with density functional theory in a plane-wave PAW code, using PBE0, a hybrid functional with a quarter of exact exchange, with spin. DFT starts from a learned potential's guess (PET-MAD or PET-OMat) where that lies near the starting structure, and from the starting structure too where the guess goes far. A few collinear magnetic orders are tried wherever a moment survives, and the relaxation keeps the starting symmetry unless such an order lowers it. All this is at 0 K, for perfectly ordered crystals, without zero-point energy, spin–orbit coupling, a Hubbard U or long-range dispersion forces. Here r²SCAN relaxes each crystal first and searches its magnetic orders. PBE0 then relaxes it again on a coarser k-mesh, and its energy is corrected to the usual mesh by the change that r²SCAN shows between the two. In HSE06, where we tested it, that leaves an error of about 2 meV per atom in an insulator, and up to 20 in a metal. Where both functionals give a crystal no moments and a gap of over 0.15 eV, and r²SCAN shows that the coarser mesh displaces its structure, that is corrected in the same way.", "caveats": ["Spin–orbit coupling, which is left out, may narrow this gap. In our tests on 257 tellurides, pooled over methods from PBE and r²SCAN to hybrids and G₀W₀, it took 0.2 eV off the gap in the median, and up to 0.6."]}, "values": {"volume_Å3_per_atom": 27.56, "density_g_per_cm3": 5.85, "formation_energy_eV_per_atom": -0.439, "band_gap_eV": 1.95, "least_direct_gap_eV": 1.95, "magnetic_order": "none"}, "structure": {"cell": {"a": 6.059, "c": 12.012}, "sites": [["Cu", "4a", 0, 0, 0], ["Ga", "4b", 0, 0, 0.5], ["Te", "8d", 0.2437, 0.25, 0.125]], "relaxed_in": "PBE0", "starting_structure": "a calculated one from the Materials Project", "before_relaxation": {"space_group": "I-42d", "cell": {"a": 6.025, "c": 12.025}, "sites": [["Cu", "4a", 0, 0, 0], ["Ga", "4b", 0, 0, 0.5], ["Te", "8d", 0.2386, 0.25, 0.125]]}}, "measured": ["Measured at an unlisted temperature: a = 5.994 Å and c = 11.910 Å (Hahn et al., Zeitschrift für anorganische und allgemeine Chemie 271, 153, 1953; COD 1542204). The relaxed volume is 3.1% larger. Only the cell is compared, since that entry's coordinates are uncertain."], "notes_on_the_results": {"notes": ["Relaxed CuGaTe₂: space group I-42d, 8 atoms in the primitive cell, 27.56 Å³ per atom, 5.85 g/cm³", "Neighbours: Cu has 4 Te at 2.59 Å [CuTe₄ tetrahedron]. Ga has 4 Te at 2.64 Å [GaTe₄ tetrahedron]. Te has 2 Cu at 2.59 Å and 2 Ga at 2.64 Å.", "Formation energy: −0.439 eV per atom, from fcc Cu (space group Fm-3m), α-Ga (space group Cmce) and trigonal Te (space group P3_121).", "Magnetism: no moments. No lower state with moments came from a search in r²SCAN, or from a start with high spins in PBE0.", "r²SCAN had relaxed the crystal to 27.33 Å³ per atom.", "Band gap (PBE0): 1.95 eV, direct, at Γ. Spin–orbit coupling, which is left out, may narrow this gap. In our tests on 257 tellurides, pooled over methods from PBE and r²SCAN to hybrids and G₀W₀, it took 0.2 eV off the gap in the median, and up to 0.6. On this structure r²SCAN's gap is 0.74 eV, and direct."]}, "run_times": {"this_calculation": ["r²SCAN single point, 5 runs (8 atoms): from 7 s (75 k-points) to 12 s (6×6×6 k-mesh) on 4 vCPUs (AMD EPYC), summing to 48 s.", "r²SCAN relaxation (8 atoms, 5×5×5 k-mesh, 4 steps): 10 s on 4 vCPUs (AMD EPYC).", "PBE0 single point, 3 runs (8 atoms, 75 k-points): from 28 s to 52 s (spin-polarised) on 16 vCPUs, summing to 2.1 min.", "PBE0 single point, 2 runs (8 atoms, 75 k-points): 80 s and 83 s (spin-polarised) on 16 vCPUs.", "PBEsol+U single point (8 atoms, 16 k-points, spin-polarised): 5 s on 4 vCPUs (AMD EPYC).", "PBE0 relaxation (8 atoms, 75 k-points, 5 steps): 2.0 min on 16 vCPUs (Intel Xeon).", "r²SCAN single point with band energies, 2 runs (8 atoms, 5×5×5 k-mesh): 9 s (bands at 3 k-points) and 18 s (bands at 70 k-points) on 4 vCPUs (AMD EPYC).", "PBE0 single point with band energies (8 atoms, 75 k-points, bands at 3 k-points): 34 s on 16 vCPUs (AMD EPYC).", "Together these used 2.1 vCPU-hours."]}}